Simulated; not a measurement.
{"formula": "Sr3Co2CmO8", "space_group": "Cm", "property": "Bader charges", "method": {"name": "r²SCAN+U (U = 2.3 eV on Co), with Bader's analysis of the density", "program": "our DFT code", "known_error": "In our tests on over 100 crystals, our DFT code's and VASP's mean charges of an element differed by 0.01 e in the median, and by about 0.3 e at most, in perchlorates, where our DFT code's match a calculation with all the electrons."}, "notes": ["Sites are numbered by element in the order of the structure's list, and are given only where an element's atoms differ by 0.05 e or more.", "A Bader charge is not an oxidation state: in a salt it's usually smaller, and in an alloy it also counts how the atoms share the space.", "Our own script averages the atoms' charges, and gives any maximum of the density on a bond between two like atoms of a non-metal or metalloid to those atoms.", "Electrons between the atoms, as in an electride, count as an atom's unless the density has a maximum there.", "The values leave out spin–orbit coupling.", "The remaining notes are on the crystal's structure and ground state.", "Nearly all the compounds of Cm from which the hull is built are copies of like elements' compounds, so a missing competing phase is likelier than usual.", "r²SCAN+U can choose the wrong magnetic order, or give one to a crystal that really has none.", "With a U, an order of the d orbitals can distort a crystal far more than it really does."], "caution": "The crystal's structure or ground state is in some doubt; see the notes after the results.", "values": {"mean_charges_e": {"Sr": 1.59, "Co": 1.59, "Cm": 2.09, "O": -1.25}, "charges_of_unlike_sites_e": {"O1": -1.29, "O2": -1.27, "O3": -1.34, "O4": -1.31, "O5": -1.2, "O6": -1.21}, "mean_basin_volumes_Å3": {"Sr": 15.6, "Co": 7.0, "Cm": 17.3, "O": 12.5}}, "structure": {"cell": {"a": 12.217, "b": 5.383, "c": 5.416, "beta": 90.1}, "sites": [["Sr", "2a", 0, 0, 0], ["Sr", "2a", 0.2123, 0, 0.5012], ["Sr", "2a", 0.4963, 0, 0.5061], ["Co", "2a", 0.3578, 0, 0.0011], ["Co", "2a", 0.8569, 0, 0.5023], ["Cm", "2a", 0.7192, 0, 0.0177], ["O", "2a", 0.0122, 0, 0.5126], ["O", "2a", 0.1987, 0, 0.0118], ["O", "2a", 0.5256, 0, 0.9928], ["O", "2a", 0.6966, 0, 0.4748], ["O", "4b", 0.3471, 0.2568, 0.7595], ["O", "4b", 0.3561, 0.2538, 0.247]], "relaxed_in": "r²SCAN+U (U = 2.3 eV on Co)", "starting_structure": "a guess, made by putting other elements into another crystal's structure, with its cell estimated from like compounds, by learned potentials and a fit to DFT's volumes"}, "ground_state": {"method": "r²SCAN+U", "program": "our DFT code", "energy_above_hull_meV_per_atom": 19, "magnetic_order": "ferromagnetic"}, "notes_on_the_results": {"notes": ["The remaining notes are on the crystal's structure and ground state.", "The crystal's relaxation began in space group Amm2 with 14 atoms in the primitive cell, and didn't keep that symmetry.", "Two compounds that might be among its lowest competing phases, Co₃Cm₄O₁₀ (structure by analogy, space group P2_1/c, with 68 atoms in its primitive cell) and SrCo₂Cm₂O₇ (structure by analogy, space group P4_2/mnm, with 48 atoms in its primitive cell), went uncalculated, so the energy above the hull may be too low.", "The crystal comes out as a metal with its U, which suits insulators: a U favours moments, and an order of charges or orbitals that would open a gap can be missed.", "Spin–orbit coupling takes the ground state's density of states at the Fermi level from 0.06 to 0.08 per eV per atom."]}, "run_times": {"this_property": ["Our DFT code, r²SCAN+U single point with Bader charges (14 atoms, 480 k-points, spin-polarised): 2.9 min on 16 vCPUs (Intel Xeon)."]}}